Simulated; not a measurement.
{"material": "amorphous As₄₀Se₄₀Te₂₀", "nominal_atomic_percent": {"As": 40.0, "Se": 40.0, "Te": 20.0}, "how_its_cells_were_made": "A learned potential (a NEP) cooled 6 melts of about 100 atoms (starting temperature 1200 K) at 0.7 K/ps, under 0.3 GPa, and another, PET-MAD, annealed them. VASP, in r²SCAN+rVV10 without spin, then relaxed each glass's atoms and volume at 0 K. The melts were cooled under a load, which was chosen to bring six trial glasses near their measured densities. So fast a quench leaves more disorder than a real glass has, and the composition may really crystallise or unmix.", "cell": "Number 1 of 6. One cell's values scatter about the glass's.", "atoms_in_the_cell": {"As": 40, "Se": 40, "Te": 20}, "structure": {"method": "A learned potential's quench, last relaxed in r²SCAN+rVV10 by our DFT code.", "cubic_cell_side_angstrom": 14.39, "positions_angstrom": {"As": [[5.89, 7.0, 2.21], [8.29, 6.56, 13.76], [13.65, 5.89, 12.53], [3.93, 3.48, 2.07], [4.29, 2.06, 5.51], [1.57, 9.87, 4.28], [8.86, 5.37, 9.37], [6.91, 2.5, 8.44], [11.7, 14.19, 13.66], [2.1, 0.69, 2.77], [10.47, 0.7, 2.68], [6.51, 13.0, 9.05], [12.68, 5.92, 9.18], [13.17, 12.6, 8.26], [4.76, 7.31, 8.63], [6.99, 8.32, 5.92], [12.72, 8.3, 4.2], [5.74, 10.19, 0.08], [2.13, 12.37, 6.72], [8.32, 12.68, 5.91], [11.19, 13.03, 1.45], [3.24, 2.68, 12.19], [4.6, 4.8, 8.17], [11.91, 11.41, 10.05], [1.03, 1.32, 8.5], [0.46, 13.58, 0.32], [3.44, 6.69, 12.15], [0.17, 8.09, 1.41], [9.47, 9.85, 14.11], [1.24, 9.49, 12.52], [11.07, 10.18, 6.84], [3.68, 7.11, 4.99], [8.02, 0.58, 3.07], [0.23, 2.87, 0.14], [9.49, 1.65, 5.9], [10.17, 7.87, 7.38], [5.37, 7.77, 10.98], [4.14, 13.84, 11.5], [11.01, 3.61, 13.87], [13.01, 2.01, 6.65]], "Se": [[10.98, 0.01, 4.97], [6.44, 11.45, 10.9], [6.41, 11.63, 7.08], [7.8, 11.48, 0.25], [11.5, 7.64, 10.34], [5.87, 6.24, 5.42], [11.55, 5.94, 13.76], [0.07, 3.47, 8.01], [6.36, 1.16, 6.46], [5.32, 9.36, 2.31], [3.54, 6.25, 2.67], [8.34, 8.6, 12.4], [7.49, 0.49, 0.72], [9.9, 11.09, 8.75], [12.49, 2.88, 1.24], [0.31, 8.33, 5.62], [7.96, 4.34, 7.27], [7.49, 4.32, 10.94], [12.9, 3.3, 4.63], [2.99, 8.48, 13.81], [13.36, 12.48, 13.18], [7.06, 7.99, 8.34], [0.88, 11.57, 8.8], [7.41, 12.72, 3.66], [4.21, 13.74, 9.07], [9.08, 7.25, 5.33], [3.59, 1.2, 0.97], [5.35, 1.55, 11.84], [0.57, 0.64, 6.2], [2.0, 3.03, 3.49], [13.22, 6.5, 2.61], [5.62, 3.03, 3.74], [13.31, 9.96, 2.57], [13.38, 13.65, 2.27], [5.84, 6.27, 14.29], [2.02, 0.69, 11.65], [12.12, 6.58, 6.85], [9.49, 10.74, 5.11], [13.56, 8.55, 13.59], [0.54, 11.95, 4.97]], "Te": [[9.18, 4.09, 1.46], [2.53, 5.32, 6.54], [11.07, 3.87, 9.53], [2.73, 4.3, 10.01], [13.33, 9.29, 9.33], [1.57, 7.69, 10.59], [13.21, 0.38, 9.7], [1.03, 5.42, 0.11], [4.57, 12.51, 0.65], [13.77, 3.12, 12.07], [4.27, 10.11, 10.47], [3.46, 10.17, 6.09], [3.87, 14.07, 4.47], [9.18, 1.06, 8.73], [9.86, 13.3, 12.04], [9.1, 7.89, 1.49], [6.93, 2.99, 0.34], [10.62, 3.97, 5.57], [8.88, 1.47, 11.56], [1.99, 11.56, 1.19]]}}, "density": {"method": "The volume that VASP's r²SCAN+rVV10 gave after the learned potential's quench.", "known_error": "It was about 4% under the measured density in 32 chalcogenide glasses and films.", "g_per_cm3": 4.85}, "thermal_conductivity": {"method": "Calculated by the harmonic theory of Allen and Feldman, in r²SCAN+rVV10 without spin, by our plane-wave PAW DFT code. That relaxed the cell's atoms again at its volume, to 0.003 eV/Å, and found its force constants by perturbation theory, at 300 eV and Γ. They were interpolated to 4×4×4 wavevectors. The long-ranged forces of the Born charges are left out in this cell, where the filled and empty levels at that k-point, which may be a defect's, lie within 0.5 eV, and the levels there are smeared by 0.05 eV. A mode's diffusivity sums its couplings to the others by the heat flux, and we gave that sum's delta function a Gaussian's standard deviation of 0.35 meV, which is four spacings of the lower half of the modes. The modes have Bose–Einstein statistics, and the structure is frozen at every temperature. Anharmonicity, the long free paths of sound waves, any electrons' heat and a film's interfaces are left out.", "known_error": "It usually reads low, and it failed its check on changes. For about 35 chalcogenide glasses and films at room temperature, it gave a median of about 0.75 of the measured value, and 0.6 to 1.15 for eight in ten. Most bulk selenides read about 0.7, as did Ge₂Sb₂Te₅, the best-measured film, while one laboratory's films and two Te-rich glasses mostly read high. It followed the changes among bulk Ge–Ga–Se glasses, but among like tellurides it did worse than assuming none. Other temperatures are unchecked, and many such glasses soften or crystallise below 600 K.", "at_300_k_w_per_m_k": 0.136, "along_x_y_and_z_at_300_k_w_per_m_k": [0.135, 0.151, 0.121], "by_temperature_w_per_m_k": {"100 K": 0.126, "150 K": 0.131, "200 K": 0.134, "250 K": 0.135, "300 K": 0.136, "400 K": 0.136, "500 K": 0.137, "600 K": 0.137}}, "run_times": ["r²SCAN+rVV10 relaxation, perturbation theory and Allen–Feldman sums in our DFT code (100 atoms): 977 s on 16 vCPUs (AMD EPYC)."]}